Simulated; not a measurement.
{"molecule": "TiF4(CO)", "what": "How carbonyltetrafluorotitanium ionises, takes up an electron and breaks into ions, in the gas", "formula": "CF4OTi", "ligands": {"CO": "carbonyl"}, "about": "Each species is calculated as one molecule in vacuum, in its lowest form found. Molecules are chosen to fill series, and some have never been made.", "series": ["The ions of MF4(CO), in the gas", "The ions of TiF4L (L neutral), in the gas", "Ions by the loss of F from MF4(CO), in the gas", "Ions by the loss of F from TiF4L (L neutral), in the gas", "Ions by the loss of CO from MF4(CO), in the gas", "Ions by the loss of L from TiF4L (L neutral), in the gas"], "method": {"program": "PySCF 2.15.1, with density fitting. Our own code converges most of its orbitals, by direct minimisation, moves the atoms, and does some of its sums in a faster order.", "structures": "Relaxed in ωB97X-D3(BJ) and def2-TZVP (def2-SVP on C and H past 12 atoms), with core potentials beyond Kr, and with diffuse s and p functions for an anion. Differences of its forces gave the harmonic vibrations. Hirshfeld's charges and spins rest on spherical, spin-restricted Hartree–Fock atoms in their ground configurations, with fractional fillings.", "search": "A neutral's shapes, conformers and spins were searched with the learned potential OrbMol-v2, and then with DFT. Each ion was relaxed in its likely spins, first in def2-SVP, from the neutral's structure, from forms that the potential proposed and, with up to 8 atoms, from stretched and bent ones. It's the lowest form that any start reached, even if its bonds changed. Other isomers weren't searched for, and may lie lower. A second search for TiF4(CO)⁻ started with a neutral ligand pulled off. For TiF3(CO), a low form with other bonds that the search had passed over was then tried in ωB97M-V. Whatever its spin, such a further form is given only if, with the shared terms, it's over 0.05 eV below the first in ωB97M-V, and below it in another functional too.", "energies": "Differences of single points on those structures, with all electrons and scalar relativity (X2C), in x2c-TZVPPall with diffuse s, p and d functions (on H, x2c-TZVPall with a diffuse s). Each electronic state is the lowest found in ωB97X-D3(BJ), and the other methods start from it. Open shells are unrestricted, and so is a singlet where that was found to lower it. The main method is ωB97M-V, whose VV10 term is added after convergence, and B2GP-PLYP is a double hybrid. Each species has the spin that is lowest in ωB97M-V, unless all three other functionals put another lower. PBE0, and r²SCAN more so, tend to spread a hole or an extra electron too widely, which makes such ions too stable. An anion counts only if it holds its electron, in ωB97M-V and at its own structure, since the energy of one that doesn't depends on the basis.", "CCSD(T)": "On BHandHLYP's determinant of the same state, in x2c-QZVPPall with diffuse s to f functions (on H, x2c-TZVPPall with diffuse s and p). The empty orbitals are cut to the natural ones with fillings over about 10⁻⁴, and MP2 adds the rest. The valence is correlated, with the outer core of groups 1 to 12 and the filled d shell of groups 13 and 14. It isn't extrapolated to a complete basis.", "shared_terms": "Every method's value includes the same spin–orbit shift, from two-component X2C with Boettger's screening, in a split-valence basis, with 30% exact and 70% non-collinear Slater exchange, whose spin part is scaled where a transition metal's spin would otherwise change. In tests that scaling itself lowered a state by up to 0.14 eV (2% of an ionisation energy), and which states had it isn't recorded. The shift can also miss much of a degenerate level's lowering, which matters most in small radicals of heavy metals. Adiabatic values and thresholds are for 0 K, with the same unscaled zero-point energies. Vertical ones have none. An affinity is positive where the anion lies below the neutral.", "neutrals_whose_search_was_refined_in_PBE0-D3(BJ)_in_dft": ["TiF4(CO)", "TiF4", "CO"]}, "checks_against_measurements": ["On 24 measured vertical ionisation energies of transition metals' compounds (d⁰ and d¹⁰ halides and oxides, metallocenes and two carbonyls), ωB97M-V is off by a mean of 0.22 eV (2.3%), which passes the limit of 5% that was set beforehand, as do its trends. It had no case like this one, so this counts as unchecked.", "On 23 measured adiabatic ionisation energies of transition metals' compounds (small oxides, carbonyls, Cp compounds and three monofluorides), ωB97M-V is off by a mean of 0.22 eV (2.9%), which passes the limit of 5% that was set beforehand, as do its trends. It had no case like this one, so this counts as unchecked.", "On 36 measured adiabatic electron affinities of transition metals' compounds (mostly oxides and carbonyls, with only two halides), ωB97M-V is off by a mean of 0.20 eV (9.8%), which passes the limit of 12% that was set beforehand, as do its trends. It had no case like this one, so this counts as unchecked.", "On 14 measured vertical detachment energies (two thirds of them of metal halides' closed-shell anions), ωB97M-V is off by a mean of 0.13 eV (2.7%), but that is too few to judge. It gave no value for 1 more. Its mean signed error is -2.0%, and its largest is 0.22 eV. Its differences between related molecules are 17% off, and 5 of the 5 that are clearly not zero have the right sign. The other methods' mean errors are PBE0-D3(BJ) 11.1% on 14, r²SCAN-D4 15.0% on 14, B2GP-PLYP-D3(BJ) 5.4% on 14, CCSD(T) 1.2% on 14.", "On 16 measured thresholds of dissociative ionisation (of halomethanes, three hydrides and three carbonyls), ωB97M-V is off by a mean of 0.25 eV (2.1%), which passes the limit of 3% that was set beforehand, as do its trends. It had no case like this one, so this counts as unchecked.", "Vertical affinities and the other thresholds have no check of their own."], "check_of_the_search": "120 of these molecules, of up to 25 atoms, were drawn at random and calculated again from other starts, with twice the search. Of 63 main-group ones, 59 kept their ionisation energies and adiabatic affinity within 0.05 eV (about 0.5% of an ionisation energy), and in 1 a value changed by over 0.2 eV or only one search found the ion. Of 57 with a transition metal, 54 kept their ionisation energies and adiabatic affinity within 0.05 eV (about 0.5% of an ionisation energy), and in none a value changed by over 0.2 eV or only one search found the ion.", "check_in_a_second_code": "Psi4 1.11 repeated ωB97M-V's single points for 56 small molecules drawn at random, from its own first guess and with no search for the electronic state. Of 99 adiabatic ionisation energies and affinities, 88 agree within 0.02 eV (about 0.2% of an ionisation energy, or 1% of an affinity), and 9 differ by over 0.1 eV. In 8 of those Psi4's total energies are the higher, as they would be if it stopped in a higher state. The median difference is 0.3 meV. ", "doubts": ["Some of these results are doubtful; see the notes after them."], "ionisation": {"vertical_ionisation_energy": {"eV": {"ωB97M-V": 14.13, "PBE0-D3(BJ)": 13.69, "r²SCAN-D4": 13.18, "B2GP-PLYP-D3(BJ)": 14.09, "CCSD(T)": 14.27}, "agreement": "They agree on its sign, and span 1.09 eV (8% of ωB97M-V's).", "of_which_eV": {"spin–orbit": 0.0}}, "adiabatic_ionisation_energy": {"the_ion_is": "rearranged", "eV": {"ωB97M-V": 12.38, "PBE0-D3(BJ)": 12.07, "r²SCAN-D4": 11.94, "B2GP-PLYP-D3(BJ)": 12.32, "CCSD(T)": 12.45}, "agreement": "They agree on its sign, and span 0.51 eV (4% of ωB97M-V's).", "of_which_eV": {"zero-point": 0.0, "spin–orbit": 0.0}}, "the_ion's_relaxation_from_the_neutral's_structure_in_ωB97M-V_eV": -1.75, "the_orbital_that_is_emptied_in_ωB97M-V": {"percent_on": {"F 2p": 51, "C 2s": 28, "C 2p": 14, "O 2p": 4}, "rms_radius_Å": 1.8, "without_that_electron_it_is_a": "doublet"}, "notes": ["TiF4(CO)⁺ has 1 stretched or broken Ti–C bond (3.39 Å). Without the long bond, its pieces are TiF4 (Hirshfeld charge +0.57) and CO (Hirshfeld charge +0.43). They share the spin, and are closest at F and C (1.61 Å). DFT tends to favour such a sharing of the charge falsely.", "A spectrum is unlikely to show the adiabatic value, since that form is so unlike the neutral, and a barrier may lie between them.", "In the search's def2-SVP, the lowest form with the neutral's bonds is a doublet 1.0 eV higher, which may not be a minimum."]}, "attachment": {"vertical_electron_affinity": {"eV": {"ωB97M-V": 0.68, "PBE0-D3(BJ)": 0.64, "r²SCAN-D4": 0.5, "B2GP-PLYP-D3(BJ)": 0.54, "CCSD(T)": 0.59}, "agreement": "They agree on its sign, and span 0.18 eV (26% of ωB97M-V's).", "of_which_eV": {"spin–orbit": 0.0}}, "adiabatic_electron_affinity": {"the_ion_is": "loosely held pieces", "eV": {"ωB97M-V": 1.75, "PBE0-D3(BJ)": 1.56, "r²SCAN-D4": 1.15, "B2GP-PLYP-D3(BJ)": 1.59, "CCSD(T)": 1.62}, "agreement": "They agree on its sign, and span 0.60 eV (34% of ωB97M-V's).", "of_which_eV": {"zero-point": 0.08, "spin–orbit": 0.0}}, "anion's_vertical_detachment_energy": {"the_ion_is": "loosely held pieces", "eV": {"ωB97M-V": 2.86, "PBE0-D3(BJ)": 2.7, "r²SCAN-D4": 2.16, "B2GP-PLYP-D3(BJ)": 2.68, "CCSD(T)": 2.75}, "agreement": "They agree on its sign, and span 0.70 eV (24% of ωB97M-V's).", "of_which_eV": {"spin–orbit": 0.0}}, "the_ion's_relaxation_from_the_neutral's_structure_in_ωB97M-V_eV": -1.0, "the_extra_electron's_orbital_in_the_relaxed_anion_in_ωB97M-V": {"percent_on": {"Ti 3d": 73, "F 2p": 14, "beyond the free atoms' filled and partly filled shells": 10}, "rms_radius_Å": 1.1, "without_that_electron_it_is_a": "singlet"}, "notes": ["TiF4(CO)⁻ has 1 stretched or broken Ti–C bond (3.77 Å). Without the long bond, its pieces are TiF4 (Hirshfeld charge -0.95) and CO (Hirshfeld charge -0.05).", "A spectrum is unlikely to show the adiabatic value, since that form is so unlike the neutral, and a barrier may lie between them."]}, "breaking": {"a_threshold_is": "The least energy that an electron has to bring, for two parts at rest in their lowest forms. An ion can appear later than that, since no barrier or rate of breaking is calculated, and attachment happens only at the molecule's resonances, which aren't calculated either. A negative threshold means that the step gives out energy. To break a bond into neutrals or an ion pair, an electron usually has to excite the molecule first, which can take several eV more than the energy given. Only the breaks that are listed were calculated, and another, such as one within a ligand or the loss of H2 or HX, may need less.", "breaks": [{"parts": [{"species": "TiF3(CO)", "name": "carbonyltrifluorotitanium", "spins": {"TiF3(CO)": "doublet", "TiF3(CO)⁺": "singlet", "TiF3(CO)⁻": "triplet"}, "in_ωB97M-V_eV": {"adiabatic ionisation energy": 8.3, "adiabatic electron affinity": 1.8}}, {"species": "F", "name": "fluorine atom", "spins": {"F": "doublet", "F⁺": "triplet", "F⁻": "singlet"}, "in_ωB97M-V_eV": {"adiabatic ionisation energy": 17.43, "adiabatic electron affinity": 3.34}}], "thresholds": [{"bond dissociation energy at 0 K": "TiF4(CO) → TiF3(CO) + F", "eV": {"ωB97M-V": 5.41, "PBE0-D3(BJ)": 5.33, "r²SCAN-D4": 5.65, "B2GP-PLYP-D3(BJ)": 5.57, "CCSD(T)": 5.62}, "agreement": "They agree on its sign, and span 0.32 eV (6% of ωB97M-V's).", "of_which_eV": {"zero-point": -0.1, "spin–orbit": 0.0}}, {"dissociative ionisation": "e⁻ + TiF4(CO) → TiF3(CO)⁺ + F + 2 e⁻", "eV": {"ωB97M-V": 13.71, "PBE0-D3(BJ)": 13.57, "r²SCAN-D4": 13.69, "B2GP-PLYP-D3(BJ)": 13.63, "CCSD(T)": 13.72}, "agreement": "They agree on its sign, and span 0.15 eV (1% of ωB97M-V's).", "of_which_eV": {"zero-point": -0.03, "spin–orbit": 0.0}, "dissociation_energy_of_TiF4(CO)⁺_into_these_in_ωB97M-V_eV": 1.33}, {"dissociative ionisation": "e⁻ + TiF4(CO) → TiF3(CO) + F⁺ + 2 e⁻", "eV": {"ωB97M-V": 22.84, "PBE0-D3(BJ)": 22.76, "r²SCAN-D4": 23.17, "B2GP-PLYP-D3(BJ)": 22.94, "CCSD(T)": 22.94}, "agreement": "They agree on its sign, and span 0.41 eV (2% of ωB97M-V's).", "of_which_eV": {"zero-point": -0.1, "spin–orbit": 0.0}, "dissociation_energy_of_TiF4(CO)⁺_into_these_in_ωB97M-V_eV": 10.46}, {"dissociative attachment": "e⁻ + TiF4(CO) → TiF3(CO)⁻ + F", "eV": {"ωB97M-V": 3.61, "PBE0-D3(BJ)": 3.28, "r²SCAN-D4": 3.49, "B2GP-PLYP-D3(BJ)": 3.66, "CCSD(T)": 3.75}, "agreement": "They agree on its sign, and span 0.47 eV (13% of ωB97M-V's).", "of_which_eV": {"zero-point": -0.1, "spin–orbit": 0.0}, "dissociation_energy_of_TiF4(CO)⁻_into_these_in_ωB97M-V_eV": 5.37}, {"dissociative attachment": "e⁻ + TiF4(CO) → TiF3(CO) + F⁻", "eV": {"ωB97M-V": 2.07, "PBE0-D3(BJ)": 2.11, "r²SCAN-D4": 2.36, "B2GP-PLYP-D3(BJ)": 2.21, "CCSD(T)": 2.28}, "agreement": "They agree on its sign, and span 0.29 eV (14% of ωB97M-V's).", "of_which_eV": {"zero-point": -0.1, "spin–orbit": 0.0}, "dissociation_energy_of_TiF4(CO)⁻_into_these_in_ωB97M-V_eV": 3.83}, {"ion pair": "e⁻ + TiF4(CO) → TiF3(CO)⁺ + F⁻ + e⁻", "eV": {"ωB97M-V": 10.37, "PBE0-D3(BJ)": 10.35, "r²SCAN-D4": 10.41, "B2GP-PLYP-D3(BJ)": 10.27, "CCSD(T)": 10.38}, "agreement": "They agree on its sign, and span 0.14 eV (1% of ωB97M-V's).", "of_which_eV": {"zero-point": -0.03, "spin–orbit": 0.0}}]}, {"parts": [{"species": "TiF4", "name": "titanium tetrafluoride", "spins": {"TiF4": "singlet", "TiF4⁺": "doublet", "TiF4⁻": "doublet"}, "in_ωB97M-V_eV": {"adiabatic ionisation energy": 14.38, "adiabatic electron affinity": 1.76}}, {"species": "CO", "name": "carbon monoxide", "spins": {"CO": "singlet", "CO⁺": "doublet"}, "in_ωB97M-V_eV": {"adiabatic ionisation energy": 14.21}, "notes": ["No form of CO⁻ was found that holds its electron and lies less than 1 eV above CO, in ωB97X-D3(BJ) and without zero-point energy."]}], "thresholds": [{"bond dissociation energy at 0 K": "TiF4(CO) → TiF4 + CO", "eV": {"ωB97M-V": 0.12, "PBE0-D3(BJ)": 0.13, "r²SCAN-D4": 0.14, "B2GP-PLYP-D3(BJ)": 0.15, "CCSD(T)": 0.15}, "agreement": "They agree on its sign, and span 0.03 eV (25% of ωB97M-V's).", "of_which_eV": {"zero-point": -0.04, "spin–orbit": 0.0}}, {"dissociative ionisation": "e⁻ + TiF4(CO) → TiF4⁺ + CO + 2 e⁻", "eV": {"ωB97M-V": 14.5, "PBE0-D3(BJ)": 14.44, "r²SCAN-D4": 14.46, "B2GP-PLYP-D3(BJ)": 14.56, "CCSD(T)": 14.61}, "agreement": "They agree on its sign, and span 0.17 eV (1% of ωB97M-V's).", "of_which_eV": {"zero-point": -0.08, "spin–orbit": 0.0}, "dissociation_energy_of_TiF4(CO)⁺_into_these_in_ωB97M-V_eV": 2.12}, {"dissociative ionisation": "e⁻ + TiF4(CO) → TiF4 + CO⁺ + 2 e⁻", "eV": {"ωB97M-V": 14.34, "PBE0-D3(BJ)": 14.11, "r²SCAN-D4": 13.97, "B2GP-PLYP-D3(BJ)": 14.18, "CCSD(T)": 14.14}, "agreement": "They agree on its sign, and span 0.37 eV (3% of ωB97M-V's).", "of_which_eV": {"zero-point": -0.04, "spin–orbit": 0.0}, "dissociation_energy_of_TiF4(CO)⁺_into_these_in_ωB97M-V_eV": 1.96}, {"dissociative attachment": "e⁻ + TiF4(CO) → TiF4⁻ + CO", "eV": {"ωB97M-V": -1.64, "PBE0-D3(BJ)": -1.44, "r²SCAN-D4": -1.01, "B2GP-PLYP-D3(BJ)": -1.48, "CCSD(T)": -1.5}, "agreement": "They agree on its sign, and span 0.63 eV (38% of ωB97M-V's).", "of_which_eV": {"zero-point": -0.11, "spin–orbit": 0.0}, "dissociation_energy_of_TiF4(CO)⁻_into_these_in_ωB97M-V_eV": 0.12}, {"ion pair": "e⁻ + TiF4(CO) → TiF4⁻ + CO⁺ + e⁻", "eV": {"ωB97M-V": 12.58, "PBE0-D3(BJ)": 12.54, "r²SCAN-D4": 12.82, "B2GP-PLYP-D3(BJ)": 12.55, "CCSD(T)": 12.49}, "agreement": "They agree on its sign, and span 0.33 eV (3% of ωB97M-V's).", "of_which_eV": {"zero-point": -0.1, "spin–orbit": 0.0}}]}], "notes": ["In ωB97M-V the lowest dissociative ionisation here is e⁻ + TiF4(CO) → TiF3(CO)⁺ + F + 2 e⁻, at 13.71 eV. It's the lowest in the other methods too.", "In ωB97M-V the lowest dissociative attachment here is e⁻ + TiF4(CO) → TiF4⁻ + CO, at -1.64 eV. It's the lowest in the other methods too."]}, "structures": [{"species": "TiF4(CO)", "spin": "singlet", "in_ωB97X-D3(BJ)": {"parts": [{"part": "Ti", "count": 1, "Hirshfeld_charge_e": 0.75}, {"part": "F", "count": 3, "distances_Å": {"Ti–F": 1.754}, "Hirshfeld_charge_e": -0.22}, {"part": "F", "count": 1, "distances_Å": {"Ti–F": 1.743}, "Hirshfeld_charge_e": -0.21}, {"part": "CO", "count": 1, "distances_Å": {"Ti–C": 2.756}, "Hirshfeld_charge_e": 0.12}], "angles_degrees": {"C–Ti–F": [76, 77, 180], "F–Ti–F": [104, 114, 115]}, "zero_point_energy_eV": 0.445, "harmonic_wavenumbers_cm⁻¹": "60 64 115 164 170 235 236 245 259 261 711 780 794 795 2285", "atoms_Å": "Ti 0.000 0.000 0.000; F -1.058 -1.388 -0.172; F 1.708 -0.393 0.048; F -0.187 0.849 -1.510; F -0.512 1.170 1.203; C 0.273 -1.348 2.388; O 0.368 -1.897 3.361"}}, {"species": "TiF4(CO)⁺", "spin": "doublet", "⟨S²⟩_in_ωB97M-V": 0.76, "starts_relaxed": {"by the learned potential": 20, "by DFT": 9}, "in_ωB97X-D3(BJ)": {"parts": [{"part": "Ti", "count": 1, "Hirshfeld_charge_e": 0.98, "Hirshfeld_spin": 0.03}, {"part": "F", "count": 3, "distances_Å": {"Ti–F": 1.703}, "Hirshfeld_charge_e": -0.13, "Hirshfeld_spin": 0.0}, {"part": "F", "count": 1, "distances_Å": {"Ti–F": 1.993}, "Hirshfeld_charge_e": -0.02, "Hirshfeld_spin": 0.24}, {"part": "CO", "count": 1, "distances_Å": {"Ti–C": 3.386}, "Hirshfeld_charge_e": 0.43, "Hirshfeld_spin": 0.73}], "angles_degrees": {"C–Ti–F": [18, 85, 113, 118], "F–Ti–F": [103, 107, 108, 112, 113]}, "zero_point_energy_eV": 0.442, "harmonic_wavenumbers_cm⁻¹": "33 57 62 133 140 173 219 222 264 428 626 810 883 889 2190", "atoms_Å": "Ti 0.000 0.000 0.000; F -1.510 -0.787 -0.013; F 1.220 -0.897 -0.779; F -0.184 1.724 -0.983; F 0.461 0.500 1.565; C 0.066 3.296 -0.773; O -0.073 4.092 -1.555"}}, {"species": "TiF4(CO)⁻", "spin": "doublet", "⟨S²⟩_in_ωB97M-V": 0.75, "starts_relaxed": {"by the learned potential": 20, "by DFT": 11}, "in_ωB97X-D3(BJ)": {"parts": [{"part": "Ti", "count": 1, "Hirshfeld_charge_e": 0.47, "Hirshfeld_spin": 0.91}, {"part": "F", "count": 4, "distances_Å": {"Ti–F": 1.868}, "Hirshfeld_charge_e": -0.35, "Hirshfeld_spin": 0.02}, {"part": "CO", "count": 1, "distances_Å": {"Ti–C": 3.77}, "Hirshfeld_charge_e": -0.05, "Hirshfeld_spin": 0.0}], "angles_degrees": {"C–Ti–F": [51, 120, 137], "F–Ti–F": [101, 103, 124]}, "zero_point_energy_eV": 0.361, "harmonic_wavenumbers_cm⁻¹": "19 56 73 97 124 130 159 177 193 196 548 577 623 627 2227", "atoms_Å": "Ti 0.000 0.000 0.000; F -1.135 -1.216 0.850; F 1.640 -0.423 0.786; F 0.375 -0.031 -1.824; F -0.863 1.635 0.233; C 0.909 -2.950 2.164; O 0.819 -2.428 3.160"}}], "notes_on_the_results": {"doubts": ["CCSD(T) is unsure, since its triples move it by 0.69 eV for the anion's vertical detachment energy."]}, "run_times": ["ωB97X-D3(BJ) relaxations of a neutral species, with its vibrations, and its single points in four functionals and with spin–orbit coupling, and its ions at that structure, its Hartree–Fock orbitals and its dipole in small fields, in PySCF (7 atoms): 546 s on 8 vCPUs (Intel Xeon).", "CCSD(T) in a quadruple-zeta basis, in PySCF, 6 runs (7 atoms): 301 to 2,240 s each on 32 vCPUs (AMD EPYC, Intel Xeon).", "search over the ions' shapes, conformers and spins, with the learned potential OrbMol-v2, 3 runs (5 to 7 atoms): 18 to 34 s each on 4 vCPUs (AMD EPYC).", "ωB97X-D3(BJ) relaxations of a cation, with its vibrations, and its single points in four functionals and with spin–orbit coupling, in PySCF (7 atoms): 1,101 s on 8 vCPUs (AMD EPYC).", "ωB97X-D3(BJ) relaxations of an anion, with its vibrations, and its single points in four functionals and with spin–orbit coupling, in PySCF (7 atoms): 1,505 s on 8 vCPUs (AMD EPYC).", "ωB97X-D3(BJ) relaxations of an anion, with its vibrations, and its single points in four functionals and with spin–orbit coupling, in PySCF (7 atoms): 551 s on 16 vCPUs (AMD EPYC).", "search over shapes, conformers and spins, with the learned potential OrbMol-v2 (6 atoms): 24 s on 4 vCPUs (AMD EPYC).", "ωB97X-D3(BJ) relaxations of a neutral species, with its vibrations, and its single points in four functionals and with spin–orbit coupling, and its ions at that structure, its Hartree–Fock orbitals and its dipole in small fields, in PySCF, 4 runs (1 to 6 atoms): 14 to 1,475 s each on 4 vCPUs (AMD EPYC).", "CCSD(T) in a quadruple-zeta basis, in PySCF, 12 runs (5 to 6 atoms): 130 to 1,976 s each on 16 vCPUs (AMD EPYC, Intel Xeon).", "ωB97X-D3(BJ) relaxations of a cation, with its vibrations, and its single points in four functionals and with spin–orbit coupling, in PySCF, 4 runs (1 to 6 atoms): 10 to 515 s each on 4 vCPUs (AMD EPYC).", "ωB97X-D3(BJ) relaxations of an anion, with its vibrations, and its single points in four functionals and with spin–orbit coupling, in PySCF, 3 runs (1 to 6 atoms): 13 to 1,223 s each on 4 vCPUs (AMD EPYC).", "ωB97X-D3(BJ) relaxations of a neutral species, with a single point in ωB97M-V, in PySCF (6 atoms): 51 s on 4 vCPUs (AMD EPYC).", "CCSD(T) in a quadruple-zeta basis, in PySCF, 5 runs (1 to 2 atoms): 7 to 11 s each on 4 vCPUs (AMD EPYC).", "ωB97X-D3(BJ) relaxations of an anion, in PySCF (2 atoms): 14 s on 4 vCPUs (AMD EPYC)."]}